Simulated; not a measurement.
{"reaction": "SnMe3(NHiPr) → SnHMe3 + HN=CMe2", "what": "β-Hydride elimination from NHiPr in (isopropylamido)trimethyltin, in the gas", "ligands": {"Me": "methyl", "NHiPr": "isopropylamido"}, "about": "Each species is calculated as one uncharged molecule in vacuum, in its lowest form found, whatever its form in a real solid, liquid or vapour. Molecules are chosen to fill series, and some have never been made.", "series": ["β-Hydride elimination from NHiPr in MMe3(NHiPr), in the gas", "β-Hydride elimination from X in SnMe3X, in the gas"], "method": {"program": "The DFT code, in Gaussian basis sets, with all electrons and scalar relativity (X2C).", "structures": "Shapes, conformers and spins were searched with the learned potential OrbMol-v2. The lowest few of each spin were then relaxed in PBE0-D3(BJ), which also gave the harmonic vibrations. That used x2c-TZVPPall on C and H, and the energies' basis on other atoms.", "energies": "Single points on those structures, each with a search for lower electronic states, in x2c-TZVPPall (quadruple zeta from K on) with added diffuse functions, and with no counterpoise correction. Open shells are unrestricted, and so is a singlet where that lowers it. Each species has the spin that is lowest in ωB97M-V, which is the main method. ωB97M(2) is a double hybrid.", "CCSD(T)": "On restricted Hartree–Fock orbitals, in x2c-TZVPPall, plus MP2's change on going to x2c-QZVPPall with added diffuse functions. Hf to Hg instead have cc-pwCVTZ-PP and cc-pwCVQZ-PP, with core potentials. The valence is correlated, with any shells just under it, and the rest is frozen. It isn't extrapolated to a complete basis.", "thermal_terms": "An ideal gas at 1 bar, of rigid rotors with PBE0-D3(BJ)'s unscaled harmonic vibrations. The entropy of modes under about 100 cm⁻¹ is damped by Grimme's formula. Only one conformer counts, so entropies and free energies of floppy molecules are rough. All the methods share these terms, and the spin–orbit shift.", "charges_and_bond_orders": "Intrinsic charges and spin populations come from the DFT code's own form of intrinsic atomic orbitals, and bond orders are Wiberg–Mayer indices in similar orbitals.", "spin_orbit_coupling": "Its shift is that of self-consistent two-component PBE0, in a triple-zeta basis with spin–orbit core potentials on heavy atoms. A light degenerate radical has its first-order lowering instead, and a free F, Cl or Br atom has its hydride's shift plus that lowering (an atom's from the DFT code's built-in PBE atom)."}, "check_against_measurements": "This kind of step is unchecked, as the check had no such case. On 16 measured enthalpies of reductive elimination (of H2, CH4, SiH4 or a halogen, mostly from groups 13 and 14), ωB97M-V is off by a mean of 11 kJ/mol (3.7%), and passes the marks that were set beforehand.", "check_of_the_search": "Of 139 random reactions that were searched again, with 2.5 times the effort and other random starts, 0 of 263 species and 2 of 32 saddles came out over 4 kJ/mol lower. The largest fall in a barrier was 41 kJ/mol (13%). The reaction enthalpies moved by a mean of 0.1 kJ/mol (0.04%). That leaves out 1 whose repeat hadn't ended.", "products_less_reactants": {"enthalpy_at_298_K_kJ_per_mol": {"ωB97M-V": 77.2, "PBE0-D3(BJ)": 81.9, "r²SCAN-D4": 76.5, "ωB97M(2)": 80.6, "CCSD(T)": 81.0}, "agreement": "The 5 values agree on its sign. They span 5 kJ/mol, or 7% of ωB97M-V's.", "its_parts_kJ_per_mol": {"ωB97M-V electronic energy": 93.5, "spin–orbit shift": -0.1, "PBE0-D3(BJ) zero-point energy": -16.7, "heating to 298 K": 0.5}, "PBE0-D3(BJ)_entropy_at_298_K_J_per_mol_K": 165, "ωB97M-V_Gibbs_energy_at_1_bar_kJ_per_mol": {"298 K": 28, "500 K": -8, "700 K": -44}, "D3(BJ)_dispersion's_part_of_PBE0's_value_kJ_per_mol": 16.0}, "barrier": {"path": "One step, in the reactant's spin, in which a hydrogen moves from the ligand's β carbon to the centre, through a four-membered ring. No other mechanism was searched, and one may be faster.", "search": "It's the lowest found in 16 tries with the learned potential OrbMol-v2, refined in PBE0-D3(BJ). Only the potential's own saddle, which lies close by, was followed downhill to both sides.", "check_against_measurements": "This reaction counts as unchecked, as the check had too few cases like it. A check on 9 measured activation energies (of β-hydride elimination from alkyls of B, Al and Ga, and of the decay of SiH4, Si2H6 and GeH4) missed its marks, as only 5 gave a saddle in PBE0. With ωB97M-V added for such saddles, 9 of the same cases give one, and ωB97M-V is off by a mean of 10 kJ/mol (6.3%), and most on Si2H6, whose saddle lies under its products. Its changes between like molecules are 83% off, and too few are clear for a verdict.", "from_the_separate_reactants_to_the_saddle_without_tunnelling": {"enthalpy_at_298_K_kJ_per_mol": {"ωB97M-V": 234.5, "PBE0-D3(BJ)": 225.7, "r²SCAN-D4": 212.6, "ωB97M(2)": 237.7, "CCSD(T)": 237.2}, "agreement": "The 5 values agree on its sign. They span 25 kJ/mol, or 11% of ωB97M-V's.", "its_parts_kJ_per_mol": {"ωB97M-V electronic energy": 251.9, "spin–orbit shift": 0.0, "PBE0-D3(BJ) zero-point energy": -16.0, "heating to 298 K": -1.4}, "PBE0-D3(BJ)_entropy_at_298_K_J_per_mol_K": -11, "ωB97M-V_Gibbs_energy_at_1_bar_kJ_per_mol": {"298 K": 238, "500 K": 238, "700 K": 238}, "D3(BJ)_dispersion's_part_of_PBE0's_value_kJ_per_mol": -2.2}, "saddle_in_PBE0-D3(BJ)": {"imaginary_wavenumber_cm⁻¹": 814, "breaking": [{"bond": "C–H", "length_Å": 1.475, "order": 0.38}, {"bond": "Sn–N", "length_Å": 2.413, "order": 0.27}], "forming": [{"bond": "Sn–H", "length_Å": 1.924, "order": 0.36}], "moving_hydrogen's_intrinsic_charge_e": -0.14, "centre's_intrinsic_charge_e": 1.29, "atoms_Å": "Sn 0.000 0.000 0.000; C -0.197 0.867 -1.946; H -1.127 1.434 -2.000; H -0.190 0.089 -2.707; H 0.637 1.547 -2.122; C -1.016 1.382 1.358; H -0.660 2.399 1.196; H -0.821 1.098 2.393; H -2.094 1.349 1.181; C -0.756 -1.927 0.527; H -0.465 -2.169 1.549; H -1.846 -1.909 0.477; H -0.349 -2.669 -0.155; C 3.689 0.589 -0.118; C 2.591 -0.406 0.163; C 2.824 -1.241 1.399; N 1.991 -1.055 -0.862; H 3.973 1.156 0.769; H 3.397 1.282 -0.907; H 4.560 0.024 -0.466; H 1.663 0.549 0.797; H 1.980 -1.903 1.584; H 3.697 -1.871 1.204; H 3.015 -0.628 2.281; H 2.192 -0.578 -1.735"}}, "rates": {"method": "Transition-state theory for this one path, with no tunnelling or recrossing. It's capped where the step or its reverse would outrun the collisions of hard spheres 5 Å across. It's the forward rate alone, in the high-pressure limit, so a small molecule at a reactor's pressure can be far slower, and a surface far faster. The rates aren't checked against measurements, and an error of 10 kJ/mol changes one 8-fold at 300 °C. The methods share their entropies, whose error can be tenfold too, and isn't in the spread.", "200 °C": {"log10_of_the_rate_per_s": {"ωB97M-V": -13.3, "PBE0-D3(BJ)": -12.3, "r²SCAN-D4": -10.9, "ωB97M(2)": -13.7, "CCSD(T)": -13.6}, "spread_across_methods_in_powers_of_ten": 2.8, "in_ωB97M-V": {"set_by": "the saddle", "ΔH_kJ_per_mol": 234, "log10_of_the_prefactor_of_exp(−ΔH/RT)_per_s": 12.6}}, "300 °C": {"log10_of_the_rate_per_s": {"ωB97M-V": -8.6, "PBE0-D3(BJ)": -7.8, "r²SCAN-D4": -6.6, "ωB97M(2)": -8.9, "CCSD(T)": -8.9}, "spread_across_methods_in_powers_of_ten": 2.3, "in_ωB97M-V": {"set_by": "the saddle", "ΔH_kJ_per_mol": 234, "log10_of_the_prefactor_of_exp(−ΔH/RT)_per_s": 12.7}}, "400 °C": {"log10_of_the_rate_per_s": {"ωB97M-V": -5.3, "PBE0-D3(BJ)": -4.6, "r²SCAN-D4": -3.6, "ωB97M(2)": -5.6, "CCSD(T)": -5.5}, "spread_across_methods_in_powers_of_ten": 2.0, "in_ωB97M-V": {"set_by": "the saddle", "ΔH_kJ_per_mol": 234, "log10_of_the_prefactor_of_exp(−ΔH/RT)_per_s": 12.9}}}, "species": [{"species": "SnMe3(NHiPr)", "name": "(isopropylamido)trimethyltin", "formula": "C6H17NSn", "spin": "singlet", "starts_relaxed": {"by the learned potential": 32, "by DFT, until clearly higher": 3}, "in_PBE0-D3(BJ)": {"bonds_to_the_centre": [{"ligand": "Me", "count": 3, "distances_Å": {"Sn–C": 2.143}, "bond_order": 0.88, "relaxed_force_constant_N_per_m": 215, "ligand's_intrinsic_charge_e": -0.29}, {"ligand": "NHiPr", "count": 1, "distances_Å": {"Sn–N": 2.046}, "bond_order": 0.81, "relaxed_force_constant_N_per_m": 249, "ligand's_intrinsic_charge_e": -0.39}], "angles_degrees": {"C–Sn–C": [111, 112], "C–Sn–N": [104, 108, 110]}, "centre's_charge_e": {"intrinsic": 1.27, "Bader": 1.74}, "dipole_moment_D": 0.94, "highest_filled_level_eV": -6.11, "orbital_gap_eV": 5.72, "zero_point_energy_kJ_per_mol": 571.7, "entropy_at_298_K_J_per_mol_K": 500, "strongest_harmonic_infrared_bands_[cm⁻¹,km/mol]": [[536, 53], [547, 53], [775, 133], [2922, 64], [3110, 70]], "atoms_Å": "Sn 0.000 0.000 0.000; C -0.795 0.583 -1.902; H -1.881 0.491 -1.905; H -0.390 -0.058 -2.685; H -0.534 1.618 -2.123; C -0.603 1.344 1.566; H -0.326 2.367 1.310; H -0.118 1.076 2.505; H -1.683 1.298 1.708; C -0.535 -2.019 0.476; H -0.265 -2.254 1.505; H -1.607 -2.170 0.350; H 0.000 -2.696 -0.190; C 4.367 0.252 0.384; C 2.928 0.255 0.874; C 2.709 -0.847 1.896; N 2.029 0.070 -0.254; H 5.065 0.406 1.210; H 4.531 1.047 -0.347; H 4.596 -0.702 -0.096; H 2.757 1.217 1.388; H 1.695 -0.824 2.304; H 2.863 -1.824 1.432; H 3.399 -0.742 2.735; H 2.279 0.699 -1.007"}}, {"species": "SnHMe3", "name": "hydridotrimethyltin", "formula": "C3H10Sn", "spin": "singlet", "starts_relaxed": {"by the learned potential": 16, "by DFT, until clearly higher": 1}, "in_PBE0-D3(BJ)": {"bonds_to_the_centre": [{"ligand": "H", "count": 1, "distances_Å": {"Sn–H": 1.722}, "bond_order": 0.92, "relaxed_force_constant_N_per_m": 208, "ligand's_intrinsic_charge_e": -0.17}, {"ligand": "Me", "count": 3, "distances_Å": {"Sn–C": 2.146}, "bond_order": 0.89, "relaxed_force_constant_N_per_m": 214, "ligand's_intrinsic_charge_e": -0.29}], "angles_degrees": {"C–Sn–C": [110], "C–Sn–H": [109]}, "centre's_charge_e": {"intrinsic": 1.03, "Bader": 1.55}, "dipole_moment_D": 0.58, "highest_filled_level_eV": -7.83, "orbital_gap_eV": 7.56, "zero_point_energy_kJ_per_mol": 300.8, "entropy_at_298_K_J_per_mol_K": 370, "strongest_harmonic_infrared_bands_[cm⁻¹,km/mol]": [[513, 147], [765, 155], [787, 101], [1889, 217], [3155, 43]], "atoms_Å": "Sn 0.000 0.000 0.000; H -1.042 -1.278 0.495; C 1.783 -0.826 -0.864; H 2.446 -0.023 -1.187; H 1.535 -1.443 -1.728; H 2.308 -1.441 -0.134; C -1.004 1.217 -1.455; H -1.919 1.633 -1.033; H -0.357 2.038 -1.764; H -1.262 0.625 -2.333; C 0.515 1.197 1.705; H -0.380 1.625 2.156; H 1.028 0.592 2.452; H 1.176 2.009 1.400"}}, {"species": "HN=CMe2", "name": "2-propanimine", "formula": "C3H7N", "smiles": "CC(C)=N", "spin": "singlet"}], "run_times": ["search over shapes, conformers and spins, with the learned potential OrbMol-v2, 3 runs (11 to 25 atoms): 27 to 269 s each on 4 vCPUs (AMD EPYC).", "PBE0-D3(BJ) relaxations and vibrations, in the DFT code (25 atoms): 398 s on 8 vCPUs (AMD EPYC).", "single points in four functionals, with PBE0's charges and bond orders, in the DFT code, 2 runs (25 atoms): 182 to 183 s each on 8 vCPUs (AMD EPYC).", "PBE0-D3(BJ) relaxations and vibrations, in the DFT code, 2 runs (11 to 14 atoms): 34 to 156 s each on 4 vCPUs (AMD EPYC).", "single points in four functionals, with PBE0's charges and bond orders, in the DFT code, 2 runs (11 to 14 atoms): 56 to 93 s each on 4 vCPUs (AMD EPYC).", "PBE0 single points without and with spin–orbit coupling, in the DFT code, 2 runs (25 atoms): 18 to 22 s each on 8 vCPUs (AMD EPYC).", "CCSD(T) in a triple-zeta basis, and MP2 in a quadruple-zeta one, in the DFT code, 2 runs (25 atoms): 457 to 886 s each on 32 vCPUs (AMD EPYC).", "PBE0 single points without and with spin–orbit coupling, in the DFT code, 2 runs (11 to 14 atoms): 6 to 12 s each on 4 vCPUs (AMD EPYC).", "CCSD(T) in a triple-zeta basis, and MP2 in a quadruple-zeta one, in the DFT code (14 atoms): 51 s on 16 vCPUs (AMD EPYC).", "CCSD(T) in a triple-zeta basis, and MP2 in a quadruple-zeta one, in the DFT code (11 atoms): 25 s on 8 vCPUs (AMD EPYC).", "search for the saddle point, with the learned potential OrbMol-v2 (25 atoms): 748 s on 4 vCPUs (AMD EPYC).", "PBE0-D3(BJ) saddle search and vibrations, in the DFT code (25 atoms): 260 s on 8 vCPUs (AMD EPYC)."]}